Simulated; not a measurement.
{"formula": "Ca3Zn2Al4", "space_group": "C2/m", "property": "relaxed structure and formation energy", "method": {"name": "r²SCAN", "program": "dft", "known_error": "On alloys and other crystals with few anions or none in our tests, it missed measured formation enthalpies by 0.05 eV per atom and volumes by 1.5% on average. Its competing phases and elements may have used any of our builds. Put on one zero, their energies agreed within 0.13 meV per atom in nine of ten, but about one magnetic run in fifty ended in another state."}, "notes": ["A learned potential took the relaxation's first steps, and DFT finished it. No distortion of lower symmetry was looked for, except any that an order of spins or orbitals brings, so the crystal may be unstable against one.", "The hull is built from a list of measured and predicted phases of these elements, in the same method. Most of those were relaxed by a learned potential and then loosely by DFT, which in a few left the potential's cell as it was.", "The states at the Fermi level are averaged over about 0.1 eV.", "A label such as Ca1 counts that element's sites, in the structure's order.", "The formation energy is relative to fcc Ca, hcp Zn and fcc Al.", "Our list of phases has no other structure of this formula, so none was compared."], "structure": {"cell": {"a": 10.735, "b": 4.563, "c": 8.768, "beta": 112.55}, "sites": [["Ca", "2a", 0, 0, 0], ["Ca", "4i", 0.3217, 0, 0.3497], ["Zn", "4i", 0.407, 0, 0.7361], ["Al", "4i", 0.0211, 0, 0.3581], ["Al", "4i", 0.2583, 0, 0.9196]], "relaxed_in": "r²SCAN", "before_relaxation": {"source": "a calculated one from the Alexandria database", "space_group": "C2/m", "cell": {"a": 10.752, "b": 4.613, "c": 8.777, "beta": 113.24}, "sites": [["Ca", "2a", 0, 0, 0], ["Ca", "4i", 0.3206, 0, 0.3498], ["Zn", "4i", 0.4106, 0, 0.7395], ["Al", "4i", 0.0192, 0, 0.3574], ["Al", "4i", 0.26, 0, 0.9223]]}}, "values": {"formation_energy_eV_per_atom": -0.321, "energy_above_hull_meV_per_atom": 28, "cohesive_energy_eV_per_atom": 2.94, "band_gap_eV": 0.0, "states_at_fermi_level_per_eV_per_atom": 0.33, "unenhanced_sommerfeld_coefficient_mJ_per_K2_per_mol_of_atoms": 0.78, "density_g_per_cm3": 3.01, "volume_Å3_per_atom": 22.04, "magnetic_order": "none", "dimensions_of_bonding": 3, "is_polar": false, "nearest_neighbours_Å": {"Zn–Al": 2.64, "Ca–Al": 3.06}, "neighbours": {"Ca1": "8 Al (2 at 3.06, 2 at 3.11 and 4 at 3.32 Å), 4 Zn at 3.13 Å and 2 Ca at 3.63 Å", "Ca2": "8 Al at 3.11 to 3.57 Å, 4 Zn (1 at 3.15, 2 at 3.22 and 1 at 3.28 Å) and 2 Ca at 3.63 and 3.72 Å", "Zn": "3 Al (2 at 2.64 and 1 at 2.67 Å) and 6 Ca at 3.13 to 3.28 Å", "Al1": "2 Zn at 2.64 Å, 2 Al at 2.69 and 3.05 Å and 6 Ca at 3.06 to 3.36 Å", "Al2": "1 Zn at 2.67 Å, 3 Al (2 at 2.72 and 1 at 3.05 Å) and 6 Ca at 3.11 to 3.57 Å"}, "lowest_mixture_of_other_formulas": [{"formula": "CaZnAl", "space_group": "Imm2", "share_of_atoms": 0.667, "formation_energy_eV_per_atom": -0.342, "structure_is_by_analogy": true}, {"formula": "CaAl2", "space_group": "Fd-3m", "share_of_atoms": 0.333, "formation_energy_eV_per_atom": -0.363, "structure_is_from": "the Materials Project"}], "energy_above_that_mixture_meV_per_atom": 28}, "notes_on_the_results": {"notes": ["The relaxed crystal is itself among the listed phases, one from Alexandria.", "No moments survive from a start with parallel spins."]}, "run_times": {"relaxation_and_ground_state": ["The learned potential PET-MAD, first guess at the structure, which DFT may not use (9 atoms): 12 s on 4 vCPUs (AMD EPYC).", "r²SCAN single point, 2 runs (9 atoms): 10 s (192 k-points, light settings) and 17 s (64 k-points, spin-polarised) on 4 vCPUs (AMD EPYC).", "r²SCAN single point, 2 runs (9 atoms): 7 s (192 k-points, spin-polarised, light settings) and 8 s (480 k-points) on 16 vCPUs (AMD EPYC).", "r²SCAN relaxation (9 atoms, 192 k-points, 5 steps): 10 s on 16 vCPUs (AMD EPYC).", "r²SCAN single point with band energies (9 atoms, 240 k-points, bands at 314 k-points): 12 s on 16 vCPUs (AMD EPYC).", "Together these used 12 vCPU-minutes."]}}